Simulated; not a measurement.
{"reaction": "GeCl3(NC4H8) → GeCl3 + NC4H8", "what": "Loss of NC4H8 from trichloro(pyrrolidino)germane as a radical, in the gas", "ligands": {"NC4H8": "pyrrolidino"}, "about": "Each species is calculated as one uncharged molecule in vacuum, in its lowest form found, whatever its form in a real solid, liquid or vapour. Molecules are chosen to fill series, and some have never been made.", "series": ["Loss of NC4H8 from MCl3(NC4H8) as a radical, in the gas", "Loss of X from GeCl3X as a radical, in the gas"], "method": {"program": "The DFT code, in Gaussian basis sets, with all electrons and scalar relativity (X2C).", "structures": "Shapes, conformers and spins were searched with the learned potential OrbMol-v2. The lowest few of each spin were then relaxed in PBE0-D3(BJ), which also gave the harmonic vibrations. That used x2c-TZVPPall on C and H, and the energies' basis on other atoms.", "energies": "Single points on those structures, each with a search for lower electronic states, in x2c-TZVPPall (quadruple zeta from K on) with added diffuse functions, and with no counterpoise correction. Open shells are unrestricted, and so is a singlet where that lowers it. Each species has the spin that is lowest in ωB97M-V, which is the main method. ωB97M(2) is a double hybrid.", "CCSD(T)": "On restricted Hartree–Fock orbitals, in x2c-TZVPPall, plus MP2's change on going to x2c-QZVPPall with added diffuse functions. Hf to Hg instead have cc-pwCVTZ-PP and cc-pwCVQZ-PP, with core potentials. The valence is correlated, with any shells just under it, and the rest is frozen. It isn't extrapolated to a complete basis.", "thermal_terms": "An ideal gas at 1 bar, of rigid rotors with PBE0-D3(BJ)'s unscaled harmonic vibrations. The entropy of modes under about 100 cm⁻¹ is damped by Grimme's formula. Only one conformer counts, so entropies and free energies of floppy molecules are rough. All the methods share these terms, and the spin–orbit shift.", "charges_and_bond_orders": "Intrinsic charges and spin populations come from the DFT code's own form of intrinsic atomic orbitals, and bond orders are Wiberg–Mayer indices in similar orbitals.", "spin_orbit_coupling": "Only degenerate radicals' first-order lowering is counted, from their PBE0 orbitals, or for a free atom from the DFT code's built-in PBE atom."}, "check_against_measurements": "This reaction counts as unchecked, as the check had too few cases like it. On 36 measured main-group bond enthalpies (nearly all to H, halogens or alkyls, and none of them to Ga or In), ωB97M-V is off by a mean of 10 kJ/mol (3.1%), and passes the marks that were set beforehand.", "check_of_the_search": "Of 139 random reactions that were searched again, with 2.5 times the effort and other random starts, 0 of 263 species and 2 of 32 saddles came out over 4 kJ/mol lower. The largest fall in a barrier was 41 kJ/mol (13%). The reaction enthalpies moved by a mean of 0.1 kJ/mol (0.04%). That leaves out 1 whose repeat hadn't ended.", "products_less_reactants": {"enthalpy_at_298_K_kJ_per_mol": {"ωB97M-V": 293.3, "PBE0-D3(BJ)": 279.0, "r²SCAN-D4": 262.8, "ωB97M(2)": 311.3, "CCSD(T)": 312.6}, "agreement": "The 5 values agree on its sign. They span 50 kJ/mol, or 17% of ωB97M-V's.", "its_parts_kJ_per_mol": {"ωB97M-V electronic energy": 306.4, "spin–orbit shift": 0.0, "PBE0-D3(BJ) zero-point energy": -13.4, "heating to 298 K": 0.3}, "PBE0-D3(BJ)_entropy_at_298_K_J_per_mol_K": 188, "ωB97M-V_Gibbs_energy_at_1_bar_kJ_per_mol": {"298 K": 237, "500 K": 196, "700 K": 155}, "D3(BJ)_dispersion's_part_of_PBE0's_value_kJ_per_mol": 17.3}, "the_broken_bond_in_PBE0-D3(BJ)": {"ligand": "NC4H8", "distances_Å": {"Ge–N": 1.794}, "bond_order": 0.89, "relaxed_force_constant_N_per_m": 351, "ligand's_intrinsic_charge_e": -0.24, "ligand's_Bader_charge_e": -0.43, "electronic_energy_to_part_the_unrelaxed_fragments_kJ_per_mol": 313, "their_relaxation_afterwards_kJ_per_mol": {"the rest": -1, "the ligand": -21}}, "ceilings_on_the_rate": {"method": "A rough ceiling, as no path was searched: the equilibrium constant, times the rate at which the two products would rejoin if every collision of hard spheres 5 Å across did so, and at most kT/h. A barrier to rejoining, a change of spin or the need to line up makes the real rate lower, perhaps by powers of ten. It's the forward rate alone, in the high-pressure limit, so a small molecule at a reactor's pressure can be far slower, and a surface far faster. The rates aren't checked against measurements, and an error of 10 kJ/mol changes one 8-fold at 300 °C. The methods share their entropies, whose error can be tenfold too, and isn't in the spread.", "200 °C": {"log10_of_the_rate_per_s": {"ωB97M-V": -12.5, "PBE0-D3(BJ)": -11.0, "r²SCAN-D4": -9.2, "ωB97M(2)": -14.5, "CCSD(T)": -14.7}, "spread_across_methods_in_powers_of_ten": 5.5, "in_ωB97M-V": {"set_by": "the products' parting", "ΔH_kJ_per_mol": 292, "log10_of_the_prefactor_of_exp(−ΔH/RT)_per_s": 19.7}}, "300 °C": {"log10_of_the_rate_per_s": {"ωB97M-V": -6.8, "PBE0-D3(BJ)": -5.5, "r²SCAN-D4": -4.0, "ωB97M(2)": -8.5, "CCSD(T)": -8.6}, "spread_across_methods_in_powers_of_ten": 4.5, "in_ωB97M-V": {"set_by": "the products' parting", "ΔH_kJ_per_mol": 291, "log10_of_the_prefactor_of_exp(−ΔH/RT)_per_s": 19.7}}, "400 °C": {"log10_of_the_rate_per_s": {"ωB97M-V": -2.8, "PBE0-D3(BJ)": -1.7, "r²SCAN-D4": -0.5, "ωB97M(2)": -4.2, "CCSD(T)": -4.3}, "spread_across_methods_in_powers_of_ten": 3.9, "in_ωB97M-V": {"set_by": "the products' parting", "ΔH_kJ_per_mol": 290, "log10_of_the_prefactor_of_exp(−ΔH/RT)_per_s": 19.6}}}, "species": [{"species": "GeCl3(NC4H8)", "name": "trichloro(pyrrolidino)germane", "formula": "C4H8Cl3GeN", "spin": "singlet", "starts_relaxed": {"by the learned potential": 16, "by DFT, until clearly higher": 2}, "in_PBE0-D3(BJ)": {"bonds_to_the_centre": [{"ligand": "Cl", "count": 2, "distances_Å": {"Ge–Cl": 2.123}, "bond_order": 0.89, "relaxed_force_constant_N_per_m": 264, "ligand's_intrinsic_charge_e": -0.28}, {"ligand": "Cl", "count": 1, "distances_Å": {"Ge–Cl": 2.144}, "bond_order": 0.83, "relaxed_force_constant_N_per_m": 238, "ligand's_intrinsic_charge_e": -0.31}, {"ligand": "NC4H8", "count": 1, "distances_Å": {"Ge–N": 1.794}, "bond_order": 0.89, "relaxed_force_constant_N_per_m": 351, "ligand's_intrinsic_charge_e": -0.24}], "angles_degrees": {"Cl–Ge–Cl": [107, 110], "Cl–Ge–N": [109, 114]}, "centre's_charge_e": {"intrinsic": 1.11, "Bader": 2.03}, "dipole_moment_D": 3.11, "highest_filled_level_eV": -7.27, "orbital_gap_eV": 5.79, "zero_point_energy_kJ_per_mol": 325.8, "entropy_at_298_K_J_per_mol_K": 447, "strongest_harmonic_infrared_bands_[cm⁻¹,km/mol]": [[415, 68], [434, 71], [449, 85], [1031, 85], [2986, 83]], "atoms_Å": "Ge 0.000 0.000 0.000; Cl -0.192 -0.239 -2.101; Cl -1.162 1.657 0.642; Cl 2.053 0.464 0.409; C -0.784 -3.755 1.347; C -1.216 -2.904 2.558; C -0.649 -1.512 2.279; N -0.582 -1.484 0.822; C -0.044 -2.782 0.424; H -0.141 -4.588 1.631; H -1.654 -4.169 0.839; H -0.847 -3.301 3.504; H -2.303 -2.857 2.621; H -1.279 -0.705 2.653; H 0.347 -1.410 2.733; H 1.040 -2.842 0.601; H -0.226 -2.966 -0.635"}}, {"species": "GeCl3", "name": "germanium trichloride", "formula": "Cl3Ge", "spin": "doublet", "⟨S²⟩_in_ωB97M-V": 0.754, "starts_relaxed": {"by the learned potential": 16, "by DFT, until clearly higher": 3}, "in_PBE0-D3(BJ)": {"bonds_to_the_centre": [{"ligand": "Cl", "count": 3, "distances_Å": {"Ge–Cl": 2.149}, "bond_order": 0.96, "relaxed_force_constant_N_per_m": 230, "ligand's_intrinsic_charge_e": -0.26}], "angles_degrees": {"Cl–Ge–Cl": [109]}, "centre's_charge_e": {"intrinsic": 0.78, "Bader": 1.49}, "centre's_intrinsic_spin_population": 0.59, "dipole_moment_D": 1.15, "highest_filled_level_eV": -7.64, "orbital_gap_eV": 2.95, "zero_point_energy_kJ_per_mol": 9.8, "entropy_at_298_K_J_per_mol_K": 336, "strongest_harmonic_infrared_bands_[cm⁻¹,km/mol]": [[128, 3], [162, 4], [379, 9], [418, 183]], "atoms_Å": "Ge 0.000 0.000 0.000; Cl 1.586 -1.138 -0.899; Cl 0.638 2.044 0.179; Cl -0.378 -0.783 1.965"}}, {"species": "NC4H8", "name": "the neutral radical of the pyrrolidino ligand", "formula": "C4H8N", "smiles": "C1CC[N]C1", "spin": "doublet", "⟨S²⟩_in_ωB97M-V": 0.754}], "run_times": ["search over shapes, conformers and spins, with the learned potential OrbMol-v2, 3 runs (4 to 17 atoms): 15 to 83 s each on 4 vCPUs (AMD EPYC).", "PBE0-D3(BJ) relaxations and vibrations, in the DFT code (17 atoms): 291 s on 8 vCPUs (AMD EPYC).", "single points in four functionals, with PBE0's charges and bond orders, in the DFT code (17 atoms): 142 s on 8 vCPUs (AMD EPYC).", "PBE0-D3(BJ) relaxations and vibrations, in the DFT code, 2 runs (4 to 13 atoms): 39 to 241 s each on 4 vCPUs (AMD EPYC).", "single points in four functionals, with PBE0's charges and bond orders, in the DFT code, 2 runs (4 to 13 atoms): 41 to 62 s each on 4 vCPUs (AMD EPYC).", "CCSD(T) in a triple-zeta basis, and MP2 in a quadruple-zeta one, in the DFT code (17 atoms): 365 s on 32 vCPUs (AMD EPYC).", "CCSD(T) in a triple-zeta basis, and MP2 in a quadruple-zeta one, in the DFT code (4 atoms): 48 s on 8 vCPUs (AMD EPYC).", "CCSD(T) in a triple-zeta basis, and MP2 in a quadruple-zeta one, in the DFT code (13 atoms): 80 s on 16 vCPUs (AMD EPYC).", "PBE0-D3(BJ) single points of the two unrelaxed fragments, in the DFT code (4 atoms): 8 s on 4 vCPUs (AMD EPYC)."]}